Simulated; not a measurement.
{"formula": "TiMn3Ga2C2", "space_group": "P3m1", "property": "relaxed structure and formation energy", "method": {"name": "r²SCAN", "program": "dft", "known_error": "On magnetic metals in our tests, it missed measured formation enthalpies by 0.08 eV per atom and volumes by 2% on average. Its competing phases and elements may have used any of our builds. Put on one zero, their energies agreed within 0.13 meV per atom in nine of ten, but about one magnetic run in fifty ended in another state."}, "notes": ["A learned potential took the relaxation's first steps, and DFT finished it. No distortion of lower symmetry was looked for, except any that an order of spins or orbitals brings, so the crystal may be unstable against one.", "The hull is built from a list of measured and predicted phases of these elements, in the same method. Most of those were relaxed by a learned potential and then loosely by DFT, which in a few left the potential's cell as it was.", "In our tests the cohesive energies of 22 transition metals missed by 0.4 eV per atom on average, and a compound carries its elements' errors in proportion.", "The states at the Fermi level are averaged over about 0.1 eV.", "A label such as Mn1 counts that element's sites, in the structure's order.", "Our list of phases has no other structure of this formula, so none was compared.", "r²SCAN can give a metal moments that are too large, or that the real one lacks, and can choose the wrong order."], "values": {"formation_energy_eV_per_atom": -0.313, "energy_above_hull_meV_per_atom": 78, "cohesive_energy_eV_per_atom": 4.72, "band_gap_eV": 0.0, "states_at_fermi_level_per_eV_per_atom": 0.34, "unenhanced_sommerfeld_coefficient_mJ_per_K2_per_mol_of_atoms": 0.81, "density_g_per_cm3": 6.61, "volume_Å3_per_atom": 11.82, "magnetic_order": "ferrimagnetic", "kind_of_order_is_decided_in_this_method": true, "net_moment_μB_per_formula_unit": 3.08, "dimensions_of_bonding": 3, "is_polar": true, "nearest_neighbours_Å": {"Mn–C": 1.95, "Ti–C": 2.12, "Mn–Ga": 2.67}, "neighbours": {"Ti": "3 C at 2.12 Å, 3 Ga at 2.76 Å, 3 Mn at 2.80 Å and 6 Ti at 2.93 Å", "Mn1 and Mn2": "3 C at 1.99 Å, 3 Ga at 2.67 Å and 9 Mn at 2.70 to 2.93 Å", "Mn3": "3 C at 1.95 Å, 3 Ga at 2.67 Å, 3 Ti at 2.80 Å and 6 Mn at 2.93 Å", "Ga1": "6 Mn at 2.67 Å and 6 Ga at 2.93 Å [anticuboctahedron]", "Ga2": "3 Mn at 2.67 Å, 3 Ti at 2.76 Å and 6 Ga at 2.93 Å [anticuboctahedron]", "C1": "6 Mn at 1.99 Å [CMn₆ octahedron, angles 85 to 95°]", "C2": "3 Mn at 1.95 Å and 3 Ti at 2.12 Å [CMn₃Ti₃ octahedron, angles 87 to 98°]"}, "lowest_mixture_of_other_formulas": [{"formula": "Mn2GaC", "space_group": "P6_3/mmc", "share_of_atoms": 0.5, "formation_energy_eV_per_atom": -0.173, "structure_is_by_analogy": true}, {"formula": "TiC", "space_group": "Fm-3m", "share_of_atoms": 0.25, "formation_energy_eV_per_atom": -0.98, "structure_is_from": "the Materials Project"}, {"formula": "MnGa", "space_group": "P4/mmm", "share_of_atoms": 0.25, "formation_energy_eV_per_atom": -0.236, "structure_is_from": "the Materials Project"}], "energy_above_that_mixture_meV_per_atom": 78}, "structure": {"cell": {"a": 2.932, "c": 12.696}, "sites": [["Ti", "1a", 0, 0, 0], ["Mn", "1a", 0, 0, 0.3339], ["Mn", "1b", "1/3", "2/3", 0.4995], ["Mn", "1b", "1/3", "2/3", 0.8242], ["Ga", "1a", 0, 0, 0.6619], ["Ga", "1b", "1/3", "2/3", 0.1713], ["C", "1c", "2/3", "1/3", 0.4167], ["C", "1c", "2/3", "1/3", 0.8998]], "relaxed_in": "r²SCAN", "before_relaxation": {"source": "a calculated one from the Open Quantum Materials Database", "space_group": "P3m1", "cell": {"a": 2.942, "c": 12.504}, "sites": [["Ti", "1a", 0, 0, 0], ["Mn", "1a", 0, 0, 0.3397], ["Mn", "1b", "1/3", "2/3", 0.5026], ["Mn", "1b", "1/3", "2/3", 0.8263], ["Ga", "1a", 0, 0, 0.665], ["Ga", "1b", "1/3", "2/3", 0.1762], ["C", "1c", "2/3", "1/3", 0.4201], ["C", "1c", "2/3", "1/3", 0.9]]}}, "notes_on_the_results": {"notes": ["Through its 3 C, Ti shares edges with 3 Mn, and corners with 6 Ti (Ti–C–Ti 88°) and 3 Mn. Through their 3 C, Mn1 and Mn2 each share edges with 3 Mn, and corners with 9 Mn (Mn–C–Mn 95 to 180°). Through its 3 C, Mn3 shares edges with 3 Ti, and corners with 3 Ti and 6 Mn (Mn–C–Mn 98°). That count leaves out Ga.", "The formation energy is relative to ω-Ti (lower in r²SCAN than its usual form), antiferromagnetic δ-Mn (lower in r²SCAN than its usual form), α-Ga and graphite."]}, "run_times": {"relaxation_and_ground_state": ["The learned potential PET-OMat, first guess at the structure, which DFT may not use (8 atoms): 15 s on 4 vCPUs (Intel Xeon).", "r²SCAN single point, 14 runs (8 atoms): from 11 s (128 k-points, spin-polarised) to 32 s (972 k-points, spin-polarised) on 4 vCPUs (AMD EPYC), summing to 4.0 min.", "r²SCAN single point, 16 runs (spin-polarised): from 6 s (16 atoms, 338 k-points, light settings) to 23 s (16 atoms, 384 k-points, light settings) on 16 vCPUs (AMD EPYC), summing to 4.3 min.", "r²SCAN relaxation, 4 runs (spin-polarised): from 8 s (8 atoms, 441 k-points, 4 steps) to 41 s (16 atoms, 192 k-points, 6 steps) on 16 vCPUs (AMD EPYC), summing to 81 s.", "r²SCAN single point with band energies (8 atoms, 1,156 k-points, bands at 231 k-points, spin-polarised): 21 s on 16 vCPUs (AMD EPYC).", "Together these used 1.9 vCPU-hours."]}}